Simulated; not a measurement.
{"formula": "CsLaGeSe4", "space_group": "P2_1", "property": "orbital make-up of the electronic states", "method": {"name": "r²SCAN+rVV10, with Löwdin's projections of the states", "program": "our DFT code", "known_error": "In our tests on 61 crystals, our DFT code and VASP agreed within 0.05 eV on a centre and 1 point on a share nine times in ten, but another choice of orbitals often changes a share by 10 to 60% of itself, and typically moves a centre by 0.1 eV, or by 0.3 for an early metal's d and 0.7 for a metal's p."}, "notes": ["Our DFT code projects the states on free atoms' orbitals, made orthogonal by Löwdin's method, and our own script averages over energy, so counts and shares are approximate.", "A shell's centre is the mean energy of the middle 80% of its filled states, over all its element's atoms, and its marks are the means around their 10% and 90% points. Its count includes its share of the bonds, so a formally empty shell has one too.", "Energies are from the valence-band top, and states are counted down to −12 eV, or −17 for Cs 5p, La 5d, Ge 4s, Ge 4p and Se 4p. A shell may have gaps between its marks, so its centre is a mean and needn't be a level. Weight in a distant band can pull a mark far out, and the centre too.", "The shares of the highest filled and the lowest empty state are means over any states that are degenerate with them. Those within 0.3 eV can differ, since a flatter band nearby can outweigh that state.", "The rest of the states lies in shells that aren't named, such as most elements' outer s, or in no orbital, as between the atoms. Most metals' empty p shells aren't projected on, so their neighbours' counts and shares take in part of that weight.", "The empty d shell of Cs isn't projected on, so the other atoms' shares take in part of that weight.", "The d shell of La is wide enough to take in part of the neighbours' states, so its weight in the filled states can be too high.", "The f shell of La is empty in the free atom, so its count is mixed in from other states, and its weight in the filled states depends much on the projection.", "r²SCAN puts the empty f levels of La too low, so their share of the lowest empty states can be too high.", "These states are calculated without spin–orbit coupling, which would split Cs 5p and Se 4p.", "The remaining notes are on the crystal's structure and ground state.", "The gap in r²SCAN+rVV10 is typically 20 to 30% too narrow, by our tests."], "values": {"filled_shells": {"Cs 5p": {"electrons_per_atom": 6.0, "centre_eV": -7.83, "lower_mark_eV": -7.9, "upper_mark_eV": -7.6}, "La 5d": {"electrons_per_atom": 1.7, "centre_eV": null, "lower_mark_eV": null, "upper_mark_eV": -0.8}, "La 4f": {"electrons_per_atom": 0.2, "centre_eV": -1.04, "lower_mark_eV": -3.1, "upper_mark_eV": -0.4}, "Ge 4s": {"electrons_per_atom": 1.2, "centre_eV": -9.31, "lower_mark_eV": -13.4, "upper_mark_eV": -7.0}, "Ge 4p": {"electrons_per_atom": 2.3, "centre_eV": null, "lower_mark_eV": null, "upper_mark_eV": -2.6}, "Se 4p": {"electrons_per_atom": 4.6, "centre_eV": -1.71, "lower_mark_eV": -4.3, "upper_mark_eV": -0.5}}, "shares_within_0.3_eV_of_the_valence_band_top_percent": {"Se 4p": 92, "La 5d": 3, "La 4f": 2, "the rest": 3}, "shares_within_0.3_eV_of_the_conduction_band_bottom_percent": {"Se 4p": 34, "La 5d": 27, "Ge 4s": 26, "La 4f": 4, "Ge 4p": 1, "the rest": 8}, "shares_of_the_highest_filled_state_percent": {"Se 4p": 92, "La 5d": 4, "La 4f": 1, "the rest": 2}, "shares_of_the_lowest_empty_state_percent": {"Se 4p": 37, "Ge 4s": 28, "La 5d": 24, "La 4f": 3, "Ge 4p": 1, "the rest": 8}}, "structure": {"cell": {"a": 6.832, "b": 7.13, "c": 9.756, "beta": 109.78}, "sites": [["Cs", "2a", 0.2409, 0, 0.4368], ["La", "2a", 0.2668, 0.982, 0.9499], ["Ge", "2a", 0.2972, 0.5133, 0.177], ["Se", "2a", 0.0845, 0.5603, 0.9327], ["Se", "2a", 0.1038, 0.509, 0.3329], ["Se", "2a", 0.4567, 0.2586, 0.7806], ["Se", "2a", 0.5025, 0.2406, 0.207]], "relaxed_in": "r²SCAN+rVV10", "starting_structure": "a calculated one from the Open Quantum Materials Database"}, "ground_state": {"method": "r²SCAN+rVV10", "program": "our DFT code", "energy_above_hull_meV_per_atom": 0, "magnetic_order": "none"}, "notes_on_the_results": {"notes": ["Part of La 5d lies far down, among the s bands, which pull its lower mark down to −11.2 eV, and can pull its centre too, which comes out at −2.78 eV, so neither is given as a value.", "Part of Ge 4p lies far down, among the s bands, which pull its lower mark down to −12.1 eV, and can pull its centre too, which comes out at −5.41 eV, so neither is given as a value.", "The highest energy at which Cs 5p holds most of the states is −7.70 eV, and the next band begins 0.35 eV above that."]}, "run_times": {"this_property": ["Our DFT code, r²SCAN+rVV10 single point with density of states (14 atoms, 48 k-points, 432-point k-mesh for the density of states): 2.1 min on 16 vCPUs (Intel Xeon)."]}}